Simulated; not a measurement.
{"formula": "Ca5N2Se2", "space_group": "C2/m", "property": "relaxed structure and formation energy", "method": {"name": "r²SCAN", "program": "dft", "known_error": "On compounds other than oxides and halides in our tests, it missed measured formation enthalpies by 0.06 eV per atom and volumes by 1.6% on average. Its competing phases and elements may have used any of our builds. Put on one zero, their energies agreed within 0.13 meV per atom in nine of ten, but about one magnetic run in fifty ended in another state."}, "notes": ["A learned potential took the relaxation's first steps, and DFT finished it. No distortion of lower symmetry was looked for, except any that an order of spins or orbitals brings, so the crystal may be unstable against one.", "The hull is built from a list of measured and predicted phases of these elements, in the same method. Most of those were relaxed by a learned potential and then loosely by DFT, which in a few left the potential's cell as it was.", "A label such as Ca1 counts that element's sites, in the structure's order.", "The formation energy is relative to fcc Ca, N₂ molecules and trigonal Se.", "Our list of phases has no other structure of this formula, so none was compared.", "The gap in r²SCAN is typically 20 to 30% too narrow, by our tests."], "values": {"formation_energy_eV_per_atom": -1.488, "energy_above_hull_meV_per_atom": 102, "cohesive_energy_eV_per_atom": 4.27, "band_gap_eV": 1.68, "gap_is_direct": true, "least_direct_gap_eV": 1.68, "density_g_per_cm3": 3.27, "volume_Å3_per_atom": 21.82, "magnetic_order": "none", "dimensions_of_bonding": 3, "is_polar": false, "nearest_neighbours_Å": {"Ca–N": 2.32, "Ca–Se": 2.87}, "neighbours": {"Ca1": "2 N at 2.62 Å (180° apart) and 4 Se at 2.99 Å [CaN₂Se₄ octahedron, angles 75 to 105°]", "Ca2": "2 N at 2.32 and 2.62 Å and 3 Se (1 at 2.87 and 2 at 2.93 Å) [CaN₂Se₃ trigonal bipyramid]", "Ca3": "3 N (2 at 2.45 and 1 at 2.57 Å) and 2 Se at 3.04 and 3.07 Å", "N": "6 Ca at 2.32 to 2.62 Å", "Se": "7 Ca at 2.87 to 3.07 Å"}, "shortest_distances_of_other_pairs_Å": {"Ca–Ca": 3.05}, "lowest_mixture_of_other_formulas": [{"formula": "Ca6N2Se3", "space_group": "R-3c", "share_of_atoms": 0.815, "formation_energy_eV_per_atom": -1.735, "structure_is_by_analogy": true}, {"formula": "Ca3N2", "space_group": "Ia-3", "share_of_atoms": 0.185, "formation_energy_eV_per_atom": -0.953, "structure_is_from": "the Materials Project"}], "energy_above_that_mixture_meV_per_atom": 102}, "structure": {"cell": {"a": 13.306, "b": 4.734, "c": 7.576, "beta": 124.6}, "sites": [["Ca", "2a", 0, 0, 0], ["Ca", "4i", 0.1165, 0, 0.7258], ["Ca", "4i", 0.3483, 0, 0.6105], ["N", "4i", 0.115, 0, 0.4176], ["Se", "4i", 0.3763, 0, 0.0384]], "relaxed_in": "r²SCAN", "before_relaxation": {"source": "a calculated one from the Alexandria database", "space_group": "C2/m", "cell": {"a": 13.378, "b": 4.748, "c": 7.653, "beta": 124.56}, "sites": [["Ca", "2a", 0, 0, 0], ["Ca", "4i", 0.1166, 0, 0.7254], ["Ca", "4i", 0.3489, 0, 0.6106], ["N", "4i", 0.1146, 0, 0.4182], ["Se", "4i", 0.3761, 0, 0.037]]}}, "notes_on_the_results": {"notes": ["Through its 2 N and 4 Se, Ca1 shares faces with 6 Ca, edges with 2 Ca, and corners with 12 Ca (Ca–N/Se–Ca 112 to 152°). Through its 2 N and 3 Se, Ca2 shares a face with 1 Ca, edges with 6 Ca, and corners with 13 Ca (Ca–N/Se–Ca 101 to 177°). Through its 3 N and 2 Se, Ca3 shares faces with 2 Ca, edges with 6 Ca, and corners with 9 Ca (Ca–N/Se–Ca 101 to 177°).", "No moments survive from a start with parallel spins.", "The band gap is direct, at Γ."]}, "run_times": {"relaxation_and_ground_state": ["The learned potential PET-MAD, first guess at the structure, which DFT may not use (9 atoms): 12 s on 4 vCPUs (AMD EPYC).", "r²SCAN single point, 2 runs (9 atoms): 19 s (45 k-points, spin-polarised) and 20 s (192 k-points) on 4 vCPUs (Intel Xeon).", "r²SCAN relaxation (9 atoms, 45 k-points, 6 steps): 19 s on 4 vCPUs (Intel Xeon).", "r²SCAN single point with band energies, 2 runs (9 atoms, 45 k-points): 10 s (bands at 5 k-points) and 27 s (bands at 102 k-points) on 4 vCPUs (Intel Xeon).", "Together these used 7.1 vCPU-minutes."]}}